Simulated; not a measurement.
{"molecule": "BMe2(SMe)", "what": "The cross section and rate for the ionisation of (methanethiolato)dimethylborane by electrons, with its polarisability, in the gas", "formula": "C3H9BS", "ligands": {"Me": "methyl", "SMe": "methanethiolato"}, "about": "Each species is calculated as one molecule in vacuum, in its lowest form found. Molecules are chosen to fill series, and some have never been made.", "series": ["The ions of MMe2(SMe), in the gas", "The ions of B(SMe)X2, in the gas", "The ions of BMe2X, in the gas", "The ions of BMe₃₋ₙ(SMe)ₙ, in the gas"], "method": {"structure": "The lowest form found of the neutral, a singlet, from starts that the learned potential OrbMol-v2 proposed. It was relaxed in ωB97X-D3(BJ), in PySCF.", "cross_section": "The binary-encounter-Bethe (BEB) model of Kim and Rudd (Phys. Rev. A 50, 3954), a formula with no fitted constant, on the binding and kinetic energies of Hartree–Fock orbitals from PySCF 2.15.1. Those are in def2-TZVP. The level with the largest share (96%) of the orbital that ωB97X-D3(BJ)'s ion lacks is moved to ωB97M-V's vertical ionisation energy, as is any that lies above that, and the others keep Hartree–Fock's energies, which are often too deep. The rates depend strongly on those levels, so they're rougher than the peak. It's the total over all the ions that a collision gives, but leaves out excitation followed by autoionisation. Orbitals of like energies are listed together. Atoms beyond Ne have that basis uncontracted, and SBKJC core potentials, after Huo and Kim (Chem. Phys. Lett. 319, 576). Ionisation from those cores is left out.", "on_G₀W₀'s_levels": "The same sum, on ωB97X-D3(BJ)'s orbitals in that basis, with their binding energies from PySCF's G₀W₀ (density-fitted, by analytic continuation), and with no level moved. Each estimates a band of the photoelectron spectrum, without spin–orbit coupling, though beyond about 20 eV a real band often breaks up into satellites. Levels that DFT puts deeper than 40 eV only keep DFT's energies, and are marked so. A level's make-up is Löwdin's, in the free atoms' orbitals.", "dipole_and_polarisability": "ωB97M-V without its VV10 term, in PySCF, with all electrons in x2c-TZVPPall and diffuse functions. The polarisability is the electronic part alone, from the dipole in small static fields."}, "checks_against_measurements": ["On 13 measured peak cross sections of main-group molecules (etchants, CO2 and halides of Si, Ga, Ge and Sn), BEB on Hartree–Fock's levels is off by a mean of 1.54 Å² (20.6%), and it misses the limits that were set beforehand (20% in values, 50% in their differences, and 85% of those with the right sign). Its mean signed error is -9.8%, and its largest is 3.71 Å². Its differences between related molecules are 38% off, and 10 of the 11 that are clearly not zero have the right sign. On those 13, BEB on G₀W₀'s levels is off by 22.7%, and misses the limits too. On 7 more (alcohols, oxides of nitrogen and C2H2), which are too few to judge, the two are off by 12.5% and 20.6%, or 16.1% and 19.5% with a rough value for SiMe4.", "The rates, and the cross sections away from the peak, aren't checked.", "On 240 measured photoelectron bands up to 20 eV, of 50 small closed-shell molecules with no metal (matched in order), G₀W₀ is off by a mean of 0.24 eV (1.6%) and at most 1.0 eV, which passes the limit of 3% that was set beforehand. On 58 measured first bands of closed shells, many with heavy atoms, G₀W₀ is off by a mean of 0.15 eV (1.3%) and at most 0.5 eV, which passes the limit of 3% that was set beforehand. Radicals' aren't checked.", "On 16 measured polarisabilities (of hydrides, halides, three metallocenes and OsO4), ωB97M-V is off by a mean of 0.31 Å³ (3.6%), which passes the limit of 6% that was set beforehand, as do its trends. It had no case like this one, so this counts as unchecked."], "vertical_ionisation_energy_eV": {"ωB97M-V": 9.39, "PBE0-D3(BJ)": 9.29, "r²SCAN-D4": 9.25, "B2GP-PLYP-D3(BJ)": 9.38, "CCSD(T)": 9.5}, "Hartree–Fock_orbitals_[binding_eV,kinetic_eV,electrons]": [[9.9, 19.8, 2, "moved to the ionisation energy"], [11.2, 25.3, 2], [12.2, 31.8, 2], [13.3, 28.1, 2], [14.6, 26.5, 4], [15.2, 24.9, 4], [16.1, 25.2, 4], [16.9, 26.4, 2], [23.4, 25.3, 2], [25.1, 33.5, 2], [26.2, 32.9, 2], [28.3, 22.5, 2], [206.9, 296.7, 2], [305.2, 435.9, 6]], "BEB_cross_section_Å²": {"10 eV": 0.12, "12 eV": 0.623, "15 eV": 1.89, "20 eV": 5.21, "30 eV": 9.86, "50 eV": 13.6, "70 eV": 14.2, "100 eV": 13.6, "200 eV": 10.6, "500 eV": 6.07, "1000 eV": 3.65}, "its_peak": {"eV": 70, "Å²": 14.2}, "BEB_rate_coefficient_for_Maxwellian_electrons_m³_per_s": {"kT = 2 eV": {"value": 3.5e-16, "with_the_methods'_highest_and_lowest_ionisation_energies": [3.4e-16, 3.8e-16]}, "kT = 3 eV": {"value": 2.8e-15, "with_the_methods'_highest_and_lowest_ionisation_energies": [2.8e-15, 2.9e-15]}, "kT = 5 eV": {"value": 1.9e-14, "with_the_methods'_highest_and_lowest_ionisation_energies": [1.8e-14, 1.9e-14]}, "kT = 10 eV": {"value": 9.9e-14, "with_the_methods'_highest_and_lowest_ionisation_energies": [9.8e-14, 1e-13]}}, "on_G₀W₀'s_levels": {"G₀W₀_levels_[binding_eV,kinetic_eV,electrons,make-up]": [[9.6, 20.4, 2, "78% S 3p"], [10.6, 26.3, 2, "57% S 3p, 20% C 2p"], [11.4, 32.5, 2, "56% C 2p"], [12.6, 28.3, 2, "47% C 2p, 23% H 1s"], [13.8, 27.2, 4, "57% C 2p, 37% H 1s"], [14.4, 25.2, 4, "56% C 2p, 30% H 1s"], [15.0, 27.5, 2, "60% C 2p, 25% H 1s"], [15.1, 23.9, 2, "55% C 2p, 31% H 1s"], [15.7, 26.1, 2, "45% C 2p, 21% S 3p"], [20.6, 26.7, 2, "27% S 3s, 24% C 2s"], [22.1, 34.1, 2, "48% C 2s, 33% H 1s"], [22.9, 33.6, 2, "49% C 2s, 32% H 1s"], [24.4, 22.2, 2, "34% S 3s, 30% C 2s"], [186.5, 296.2, 2, "99% B 1s", "DFT's"], [279.3, 435.5, 6, "99% C 1s", "DFT's"]], "BEB_cross_section_Å²": {"10 eV": 0.0795, "12 eV": 0.694, "15 eV": 2.3, "20 eV": 6.09, "30 eV": 11.3, "50 eV": 15.1, "70 eV": 15.6, "100 eV": 14.9, "200 eV": 11.5, "500 eV": 6.56, "1000 eV": 3.93}, "its_peak": {"eV": 68, "Å²": 15.7}, "BEB_rate_coefficient_for_Maxwellian_electrons_m³_per_s": {"kT = 2 eV": 4e-16, "kT = 3 eV": 3.3e-15, "kT = 5 eV": 2.2e-14, "kT = 10 eV": 1.1e-13}, "agreement": "Its first level, at 9.57 eV, is 2% above ωB97M-V's vertical ionisation energy. Its peak is 10% above that on Hartree–Fock's levels, and its rate at kT = 3 eV is 16% above theirs."}, "in_ωB97M-V": {"dipole_moment_D": 1.42, "mean_polarisability_Å³": 11.2}, "atoms_in_ωB97X-D3(BJ)_Å": "B 0.000 0.000 0.000; C 1.081 -0.659 -0.937; H 2.090 -0.381 -0.586; H 0.999 -0.392 -2.001; H 1.027 -1.758 -0.849; C -0.050 -0.281 1.550; H 0.764 -0.939 1.891; H 0.000 0.654 2.133; H -1.007 -0.757 1.828; C -2.264 1.662 0.527; S -1.177 1.086 -0.795; H -2.775 0.820 1.013; H -3.018 2.321 0.075; H -1.702 2.233 1.279", "run_times": ["ωB97X-D3(BJ) relaxations of a neutral species, with its vibrations, and its single points in four functionals and with spin–orbit coupling, and its ions at that structure, its Hartree–Fock orbitals and its dipole in small fields, in PySCF (14 atoms): 416 s on 4 vCPUs (AMD EPYC).", "ωB97X-D3(BJ) single points of a neutral and its cation, with the neutral's Hartree–Fock orbitals and G0W0 levels, in PySCF (14 atoms): 69 s on 4 vCPUs (Intel Xeon)."]}